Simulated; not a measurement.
{"formula": "Cs2PdSe8", "space_group": "I4_1/acd", "property": "the gap and the moments in a hybrid functional", "method": {"name": "a hybrid functional, starting from the crystal as relaxed in r²SCAN+rVV10", "program": "dft", "settings": {"hybrid": "r2SCAN0"}, "run_in": "r²SCAN0", "as_run": ["The DFT code calculated the crystal as relaxed in r²SCAN+rVV10, with no atom moved, in r²SCAN0, which has 25% exact exchange at every range, with the rest of exchange and correlation from r²SCAN."], "in_general": "Bands and any moments are made self-consistent in the hybrid from the ground state's magnetic order, with atoms held and without spin–orbit coupling. The less a crystal screens, the more exact exchange it needs. In our tests against 125 nonmagnetic solids' measured gaps, HSE06 was mostly nearer where PBE0 gave under 5 eV, which averaged 0.5 too wide. PBE0 was nearer above. Beyond 6.5 eV both fell short. The DFT code gives the levels and the moments, and our own scripts find the band edges among them."}, "notes": ["The DFT code calculated the crystal as relaxed in r²SCAN+rVV10, with no atom moved, in r²SCAN0, which has 25% exact exchange at every range, with the rest of exchange and correlation from r²SCAN."], "structure": {"origin_choice": 2, "cell": {"a": 15.015, "c": 12.819}, "sites": [["Cs", "16f", 0.1164, 0.3664, 0.125], ["Pd", "8a", 0, 0.25, 0.375], ["Se", "32g", 0.0295, 0.0902, 0.8856], ["Se", "32g", 0.0953, 0.0031, 0.343]], "relaxed_in": "r²SCAN+rVV10", "starting_structure": "a calculated one from the Materials Project"}, "values": {"band_gap_by_r²SCAN0_in_eV": 2.88}, "notes_on_the_results": {"notes": ["Band gap (r²SCAN0): 2.88 eV, direct, at a point near k = (1, 0, 0.07). r²SCAN+rVV10's own gap is 1.37 eV, and direct. Here k is in the reciprocal axes of the conventional cell."]}, "run_times": {"this_calculation": ["r²SCAN0 single point with band energies (44 atoms, 4 k-points, bands at 1 k-point): 95 s on 32 vCPUs (AMD EPYC)."]}}